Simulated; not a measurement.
{"step": "SiFCH3* → SiCH3* + F*", "face": "Mo₅Si₃(110)", "about": "Part of a network of reactions for the thermal atomic layer deposition of Mo5Si3 on itself. The slab was cut from the crystal at rev-vdW-DF2's lattice (a = 9.661, c = 4.905 Å), and is 6.8 Å thick, with its lowest 39% of atoms held and Si outermost. In rev-vdW-DF2 it had the lowest surface energy of 18 endings of 3 low-index faces that aren't polar, each in its smallest cell, at chemical potentials midway between those of the film's equilibria with its two neighbouring solids. In rev-vdW-DF2's tests of this slab with Cl, CO and an adatom, a finer k-mesh than the energies' moved an energy of adsorption by up to 0.01 eV (0.7%), a wider cell (where the site was the same) by 0.010 eV (0.5%), and more held layers by 0.11 eV (5.8%), where the percentages are of those energies' mean size.", "method": "Plane-wave PAW DFT in our DFT code. rev-vdW-DF2 made the structures and vibrations, from starts that learned potentials proposed, and r²SCAN+rVV10, optB88-vdW and RPBE are single points on those structures. optB88-vdW is close kin to rev-vdW-DF2, so their agreement shows little, and RPBE has no dispersion, so it binds large fragments too weakly. A star marks what is adsorbed. Each fragment is alone in its cell on a clean face, where a film that grows is crowded and rough. Energies are electronic, with no zero-point energy unless they say so. The slab is Mo30Si24, with its lowest 21 atoms held, in a cell of 1.01 nm² by 22.5 Å, with a dipole correction. Its k-mesh is 2×2 shifted for structures and 3×3 for energies, which are extrapolated from a Gaussian smearing of 0.2 eV. Each energy had a search for lower electronic states. rev-vdW-DF2's also tested for a magnet, and the other methods have spin only where it found one. Wavenumbers are with the slab held still, so by the reduced mass the stretch of a bond to one of its atoms is too low, by up to about half where that atom is much the lighter. Reactants and products are each at their lowest found, and apart, from runs that aren't among those timed here. Atoms count as bonded within 1.22 times the sum of their covalent radii plus 0.1 Å, and hollows of different stacking aren't told apart.", "search": "The learned potential PET-MAD began 18 scans and 40 guesses with the bonds half made, and refined the lowest, which it also tried at 24 other places. Another learned potential climbed from 32 copies of the lowest tops. DFT tried 3 of the lowest paths, and a lower one may exist. Moves between sites and conformers are taken to be faster than the step. One calculator jumped between all these structures, which is the likely cause of any warning on its trajectory's energy.", "known_errors": ["Against 15 barriers of small molecules on Ru, Rh, Ir and NiAl, derived from measurements (three are those of functionals that match molecular beams, one of them RPBE), the mean absolute error was 0.41 eV (46% of the mean size) in rev-vdW-DF2, 0.50 (55%) in r²SCAN+rVV10, 0.35 (39%) in optB88-vdW and 0.16 (18%) in RPBE. On average rev-vdW-DF2 put the 7 from the gas 0.56 eV (77%) too low, the 5 splittings on the surface 0.29 eV (31%) too low and the 3 recombinations 0.28 eV (22%) too high. In rev-vdW-DF2, 29 differences between them of over 0.2 eV (0.87 on average) were 58% off, and 86% had the right sign. So rev-vdW-DF2 missed our pass mark (0.2 eV and 25%, with differences under 50% off and 85% right in sign). RPBE met it. Trends between faces are barely tested. No measured case had a halogen, a precursor or a large ligand, or was on Mo or a silicide.", "A random 162 steps were searched again on PET-MAD alone, about three times as hard and from another seed. In rev-vdW-DF2 its top was over 0.1 eV lower (about 14% of a typical barrier) in 24, and that much higher in 11. Only 10 of the lower ones were converged saddles that lead to the products, and those were at most 0.5 eV lower.", "As a test of the program alone, VASP made r²SCAN+rVV10 single points on the same structures for 1099 steps of smaller fragments without spin. Its barriers differed from our DFT code's by a mean 0.004 eV (0.6% of their mean size), and by at most 0.03."], "outcome": "The top is a saddle that was converged on DFT's forces, with a negative curvature along its mode. DFT relaxations from its two sides gave the structures before and after it. Those could stop at 0.05 eV/Å, so either may be a shelf and no true minimum.", "top_above_the_reactants_eV": {"rev-vdW-DF2": 0.76, "r²SCAN+rVV10": 0.81, "optB88-vdW": 0.78, "RPBE": 0.83, "range": "0.07 eV, 9% of their mean size (0.05 eV without RPBE)"}, "reaction_energy_eV": {"rev-vdW-DF2": 0.29, "r²SCAN+rVV10": 0.26, "optB88-vdW": 0.34, "RPBE": 0.27, "range": "0.08 eV, 28% of their mean size (0.08 eV without RPBE)", "signs": "agree"}, "rates": {"about": "By transition-state theory, at kT/h over the highest in free energy of the top and the two sides, with no tunnelling, diffusion or count of equivalent paths. Where two fragments meet, a constant is per site, and is to be multiplied by both coverages. The adsorbate's atoms vibrate harmonically on a rigid slab, with imaginary modes and those under 50 cm⁻¹ raised to that, which understates the entropy of what is loosely bound.", "°C": [200, 300, 400], "forward": {"rev-vdW-DF2_zero_point_change_to_the_top_eV": -0.02, "rev-vdW-DF2_prefactor_over_the_top_at_300_°C_per_s": "3.1e+12", "log10_rate_constant_per_s": {"rev-vdW-DF2": [4.6, 6.0, 7.0], "r²SCAN+rVV10": [4.0, 5.5, 6.6], "optB88-vdW": [4.4, 5.8, 6.8], "RPBE": [3.9, 5.4, 6.5], "range": [0.7, 0.6, 0.5], "range_without_RPBE": [0.6, 0.5, 0.4]}}, "backward": {"rev-vdW-DF2_zero_point_change_to_the_top_eV": -0.01, "rev-vdW-DF2_prefactor_over_the_top_at_300_°C_per_s": "2.9e+12", "log10_rate_constant_per_s": {"rev-vdW-DF2": [7.6, 8.5, 9.1], "r²SCAN+rVV10": [6.6, 7.7, 8.4], "optB88-vdW": [7.9, 8.7, 9.2], "RPBE": [6.6, 7.7, 8.4], "range": [1.3, 1.0, 0.8], "range_without_RPBE": [1.3, 1.0, 0.8]}}}, "in_rev-vdW-DF2": {"apart": {"SiFCH3*": "Si to 2 Mo", "SiCH3*": "Si to 2 Mo and 1 Si", "F*": "F to 1 Si"}, "along_the_path": {"before": {"eV_against_the_top_on_the_structures_mesh": -0.72, "parting_Si5–F6_Å": 1.64, "bonded": "Si to 2 Mo"}, "top": {"eV_against_the_top_on_the_structures_mesh": 0.0, "parting_Si5–F6_Å": 2.62, "bonded": "Si to 2 Mo; F to 1 Si"}, "after": {"eV_against_the_top_on_the_structures_mesh": -0.04, "parting_Si5–F6_Å": 3.11, "bonded": "Si to 2 Mo and 1 Si; F to 1 Si"}}, "at_the_top": {"bonds_to_the_slab_Å": {"Si5–Mo(s)": [2.41, 2.41], "F6–Si(s)": [1.69]}, "own_bonds_Å": {"C1–H2": 1.1, "C1–H3": 1.1, "C1–H4": 1.1, "C1–Si5": 1.87}, "bader_charge_e": -0.7, "bader_charges_e": {"C1": -0.73, "H2": 0.04, "H3": 0.04, "H4": 0.04, "Si5": 0.81, "F6": -0.9}, "work_function_eV": {"clean": 4.92, "with_it": 4.48}, "d_band_centre_of_the_bonded_atoms_when_clean_eV": -0.32, "largest_move_of_a_slab_atom_Å": 0.21, "wavenumbers_cm-1": "54i 47 105 128 146 155 251 291 488 693 728 746 1208 1383 1393 2940 3018 3038", "structure_Å": "C1 0.00 0.00 2.85; H2 0.93 0.37 3.30; H3 -0.80 0.73 3.04; H4 -0.28 -0.96 3.30; Si5 0.19 -0.18 0.99; F6 2.11 -1.96 0.95; Mo(s) 1.28 0.79 -0.92; Mo(s) -0.69 -1.33 -0.92; Si(s) 2.23 -2.07 -0.73"}}, "run_times": ["a search for a fragment's poses with the learned potential PET-MAD (60 atoms): 298 s on 16 vCPUs (AMD EPYC).", "a search for a step's saddles with the learned potential PET-MAD (60 atoms): 446 s on 16 vCPUs (Intel Xeon).", "rev-vdW-DF2 search for a saddle and its ends in our DFT code, with the learned potential PET-MAD choosing the steps, 2 runs (60 atoms): 272 to 501 s each on 16 vCPUs (AMD EPYC, Intel Xeon).", "rev-vdW-DF2 relaxation of a slab in our DFT code (54 atoms): 20 s on 16 vCPUs (AMD EPYC).", "rev-vdW-DF2 single point on a slab in our DFT code, with a search for lower electronic states, 3 runs (54 to 60 atoms): 14 to 171 s each on 16 vCPUs (AMD EPYC, Intel Xeon).", "r²SCAN+rVV10 single point on a slab in our DFT code, with a search for lower electronic states, 2 runs (54 to 60 atoms): 92 to 105 s each on 16 vCPUs (AMD EPYC, Intel Xeon).", "optB88-vdW single point on a slab in our DFT code, with a search for lower electronic states, 2 runs (54 to 60 atoms): 19 to 39 s each on 16 vCPUs (AMD EPYC).", "RPBE single point on a slab in our DFT code, with a search for lower electronic states, 2 runs (54 to 60 atoms): 16 to 60 s each on 16 vCPUs (AMD EPYC, Intel Xeon).", "searches for saddles and their ends with a learned potential, and not DFT (60 atoms): 20 s on one shared H100.", "rev-vdW-DF2 force constants of an adsorbate by finite differences in our DFT code (60 atoms): 423 s on 16 vCPUs (Intel Xeon)."]}